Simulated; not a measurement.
{"formula": "AgFeO2", "space_group": "P6_3/mmc", "property": "infrared spectrum", "method": {"name": "r²SCAN+U (U = 2.5 eV on Fe), from the harmonic vibrations at Γ and the Born charges, with those charges from Berry phases, and with the electronic permittivity in HSE06", "program": "dft", "known_error": "In our tests of r²SCAN on 200 measured infrared and Raman lines of 41 crystals, half of the frequencies were within 1.6% and nine in ten within 7%, soft ones worst, but no intensity was compared with a measurement; none of those tests was on a magnet."}, "notes": ["In our tests HSE06's electronic permittivity was 5% below the measured one in MnO, and 7 to 25% below PBEsol+U's in four oxides.", "By symmetry, the optical modes are A1g + E1g + 2E2g, seen in Raman spectra alone; 2A2u + 2E1u, seen in infrared spectra alone; and 2B1g + 2B2u + 2E2u, seen in neither.", "Only a few kinds of bond are examined in naming a mode's motion, so it may also stretch others.", "The magnetic order has less symmetry than the atoms, and the modes are averaged over its domains, so any splitting that it causes is left out.", "The lines are at their harmonic, transverse frequencies. Stability away from Γ wasn't calculated. Intensities are areas, averaged over directions and for a mole of the formula as it's written. A relative one has the largest as 100, and is null where symmetry forbids the line. Brackets give the direction of the field that is absorbed. Only the main shares of the kinetic energy are given.", "The remaining notes are on the crystal's structure and ground state.", "In our tests on oxides, the gap in r²SCAN with a U missed measured ones by 0.5 eV on average, and was about as often too wide as too narrow.", "r²SCAN+U can choose the wrong magnetic order, or give one to a crystal that really has none."], "caution": "The crystal's structure or ground state is in some doubt; see the notes after the results.", "structure": {"cell": {"a": 3.043, "c": 12.448}, "sites": [["Ag", "2c", "1/3", "2/3", 0.25], ["Fe", "2a", 0, 0, 0], ["O", "4f", "1/3", "2/3", 0.0823]], "relaxed_in": "r²SCAN+U (U = 2.5 eV on Fe)", "starting_structure": "a calculated one from the Materials Project"}, "values": {"infrared_active_lines": 4, "strongest_line_cm-1": 329, "its_intensity_km_per_mol": 2054, "total_intensity_km_per_mol": 2843, "highest_polar_longitudinal_frequency_cm-1": 651, "lines": [{"frequency_cm-1": 33, "symmetry": "E2u", "relative_intensity": null, "raman_active": false, "kinetic_energy": "Fe 65%, O 35%"}, {"frequency_cm-1": 58, "symmetry": "E2g", "relative_intensity": null, "raman_active": true, "kinetic_energy": "Ag 100%"}, {"frequency_cm-1": 84, "symmetry": "E1u (⊥ c)", "relative_intensity": 0, "raman_active": false, "kinetic_energy": "Ag 45%, Fe 41%"}, {"frequency_cm-1": 181, "symmetry": "B1g", "relative_intensity": null, "raman_active": false, "kinetic_energy": "Ag 95%"}, {"frequency_cm-1": 217, "symmetry": "B2u", "relative_intensity": null, "raman_active": false, "kinetic_energy": "Fe 82%, O 18%"}, {"frequency_cm-1": 293, "symmetry": "A2u (∥ c)", "relative_intensity": 0, "raman_active": false, "kinetic_energy": "Fe 59%, Ag 39%"}, {"frequency_cm-1": 319, "symmetry": "E2u", "relative_intensity": null, "raman_active": false, "kinetic_energy": "O 65%, Fe 35%", "motion": "stretches Fe–O"}, {"frequency_cm-1": 329, "symmetry": "E1u (⊥ c)", "relative_intensity": 100, "raman_active": false, "kinetic_energy": "O 69%, Fe 31%", "motion": "stretches Fe–O"}, {"frequency_cm-1": 351, "symmetry": "E1g", "relative_intensity": null, "raman_active": true, "kinetic_energy": "O 100%", "motion": "stretches Fe–O"}, {"frequency_cm-1": 362, "symmetry": "E2g", "relative_intensity": null, "raman_active": true, "kinetic_energy": "O 100%", "motion": "stretches Fe–O"}, {"frequency_cm-1": 533, "symmetry": "A2u (∥ c)", "relative_intensity": 38, "raman_active": false, "kinetic_energy": "O 82%", "motion": "stretches Ag–O and Fe–O"}, {"frequency_cm-1": 607, "symmetry": "B2u", "relative_intensity": null, "raman_active": false, "kinetic_energy": "O 82%, Fe 18%", "motion": "stretches Fe–O and Ag–O"}, {"frequency_cm-1": 633, "symmetry": "A1g", "relative_intensity": null, "raman_active": true, "kinetic_energy": "O 100%", "motion": "stretches Ag–O and Fe–O"}, {"frequency_cm-1": 665, "symmetry": "B1g", "relative_intensity": null, "raman_active": false, "kinetic_energy": "O 95%", "motion": "stretches Ag–O"}]}, "ground_state": {"method": "r²SCAN+U", "program": "dft", "energy_above_hull_meV_per_atom": 0, "magnetic_order": "antiferromagnetic"}, "notes_on_the_results": {"notes": ["The Born charges, as means over directions and each element's atoms, are 1.09 for Ag, 3.67 for Fe and −2.38 for O. A line's dipole needn't follow from the mean Born charges, since their principal values run from 0.67 to 1.93 for Ag and from 2.63 to 4.19 for Fe.", "The remaining notes are on the crystal's structure and ground state.", "In its magnetic order, a distortion strains the crystal by up to 0.2%, which is averaged out in the structure that is given."]}, "run_times": {"this_property": ["r²SCAN+U finite-difference Γ-point phonons with their ground state (32 atoms, 40 k-points, spin-polarised): 12 min on 16 vCPUs (AMD EPYC).", "r²SCAN+U single point with Berry-phase polarisation, 19 runs (32 atoms, 90 k-points, spin-polarised): 24 to 83 s each on 16 vCPUs (AMD EPYC), summing to 18 min.", "HSE06 single point (32 atoms, 12 k-points, spin-polarised): 89 s on 16 vCPUs (AMD EPYC).", "HSE06 DFPT permittivity and Born charges with their ground state (32 atoms, 12 k-points, further k-points of its own for the field's response, spin-polarised): 25 min on 32 vCPUs (AMD EPYC).", "Together these used 22 vCPU-hours."]}}